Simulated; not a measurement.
{"formula": "Cs2HgIn2Cl6", "space_group": "P-1", "property": "orbital make-up of the electronic states", "method": {"name": "r²SCAN+rVV10, with Löwdin's projections of the states", "program": "our DFT code", "known_error": "In our tests on 61 crystals, our DFT code and VASP agreed within 0.05 eV on a centre and 1 point on a share nine times in ten, but another choice of orbitals often changes a share by 10 to 60% of itself, and typically moves a centre by 0.1 eV, or by 0.3 for an early metal's d and 0.7 for a metal's p."}, "notes": ["Our DFT code projects the states on free atoms' orbitals, made orthogonal by Löwdin's method, and our own script averages over energy, so counts and shares are approximate.", "A shell's centre is the mean energy of the middle 80% of its filled states, over all its element's atoms, and its marks are the means around their 10% and 90% points. Its count includes its share of the bonds, so a formally empty shell has one too.", "Energies are from the valence-band top, and states are counted down to −17 eV. A shell may have gaps between its marks, so its centre is a mean and needn't be a level. Weight in a distant band can pull a mark far out, and the centre too.", "The shares of the highest filled and the lowest empty state are means over any states that are degenerate with them. Those within 0.3 eV can differ, since a flatter band nearby can outweigh that state.", "The empty d shell of Cs isn't projected on, so the other atoms' shares take in part of that weight.", "These states are calculated without spin–orbit coupling, which would split Cs 5p, Hg 5d and In 5p.", "The remaining notes are on the crystal's structure and ground state.", "The gap of a halide in r²SCAN+rVV10 is typically 25 to 35% too narrow, by our tests."], "caution": "Some of these results are doubtful; see the notes after them.", "values": {"filled_shells": {"Cs 5p": {"electrons_per_atom": 6.0, "centre_eV": -7.19, "lower_mark_eV": -7.3, "upper_mark_eV": -7.0}, "Hg 5d": {"electrons_per_atom": 10.0, "centre_eV": -3.98, "lower_mark_eV": -4.0, "upper_mark_eV": -3.9}, "In 5s": {"electrons_per_atom": 1.0, "centre_eV": -5.26, "lower_mark_eV": -12.1, "upper_mark_eV": -1.0}, "In 5p": {"electrons_per_atom": 1.5, "centre_eV": null, "lower_mark_eV": null, "upper_mark_eV": -0.9}, "Cl 3p": {"electrons_per_atom": 5.5, "centre_eV": -2.24, "lower_mark_eV": -3.8, "upper_mark_eV": -1.4}}, "shares_within_0.3_eV_of_the_valence_band_top_percent": {"Cl 3p": 25, "In 5p": 3, "In 5s": 1, "the rest": 71}, "shares_within_0.3_eV_of_the_conduction_band_bottom_percent": {"In 5s": 54, "Cl 3p": 28, "In 5p": 6, "the rest": 13}, "shares_of_the_highest_filled_state_percent": {"Cl 3p": 27, "In 5p": 3, "In 5s": 1, "the rest": 68}, "shares_of_the_lowest_empty_state_percent": {"In 5s": 52, "Cl 3p": 26, "In 5p": 8, "the rest": 14}}, "structure": {"cell": {"a": 6.67, "b": 8.417, "c": 9.288, "alpha": 85.02, "beta": 58.43, "gamma": 71.18}, "sites": [["Cs", "2i", 0.5195, 0.2005, 0.7303], ["Hg", "1a", 0, 0, 0], ["In", "2i", 0.1974, 0.3555, 0.4134], ["Cl", "2i", 0.2755, 0.2149, 0.1639], ["Cl", "2i", 0.1453, 0.1267, 0.599], ["Cl", "2i", 0.6096, 0.3567, 0.3206]], "relaxed_in": "r²SCAN+rVV10", "starting_structure": "a calculated one from the Alexandria database"}, "ground_state": {"method": "r²SCAN+rVV10", "program": "our DFT code", "energy_above_hull_meV_per_atom": 119, "magnetic_order": "none"}, "notes_on_the_results": {"notes": ["Part of In 5p lies far down, among the s bands, which pull its lower mark down to −14.9 eV, and can pull its centre too, which comes out at −5.16 eV, so neither is given as a value.", "The highest energy at which Cs 5p holds most of the states is −7.07 eV, and the next band begins 1.35 eV above that.", "The rest of the states lies in shells that aren't named, such as most elements' outer s, or in no orbital, as between the atoms. At the valence-band top it is so large that the named shells are a poor description. Most metals' empty p shells aren't projected on, so their neighbours' counts and shares take in part of that weight.", "The remaining notes are on the crystal's structure and ground state.", "The crystal's relaxation moved far from the starting structure.", "Started from a learned potential's guess instead, DFT relaxes the crystal into another form, with space group P-1 and 37.51 Å³ per atom, which is 11 meV per atom lower, and which the energy above the hull doesn't count."]}, "run_times": {"this_property": ["Our DFT code, r²SCAN+rVV10 single point with density of states (11 atoms, 4×4×4 k-mesh, 441-point k-mesh for the density of states): 65 s on 16 vCPUs (Intel Xeon)."]}}